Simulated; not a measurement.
{"formula": "C8H7CuIN3", "space_group": "P-1", "property": "Bader charges", "method": {"name": "r²SCAN+rVV10, with Bader's analysis of the density", "program": "our DFT code", "known_error": "In our tests on over 100 crystals, our DFT code's and VASP's mean charges of an element differed by 0.01 e in the median, and by about 0.3 e at most, in perchlorates, where our DFT code's match a calculation with all the electrons."}, "notes": ["Sites are numbered by element in the order of the structure's list, and are given only where an element's atoms differ by 0.05 e or more.", "A Bader charge is not an oxidation state: in a salt it's usually smaller, and in an alloy it also counts how the atoms share the space.", "Our own script averages the atoms' charges, and gives any maximum of the density on a bond between two like atoms of a non-metal or metalloid to those atoms.", "The values leave out spin–orbit coupling.", "The remaining notes are on the crystal's structure and ground state.", "r²SCAN binds monovalent Cu in halides too weakly against divalent Cu and the metal, by 0.3 to 0.5 eV for each Cu atom in our tests against measurement. So it makes the real CuCl, CuBr and CuI unstable, and halides with less Cu too stable.", "r²SCAN+rVV10 puts Cu's and Ag's filled d levels too high, so such a compound's gap is typically 0.6 to 1.1 eV too narrow, and can close."], "structure": {"cell": {"a": 8.007, "b": 8.105, "c": 8.572, "alpha": 113.85, "beta": 101.05, "gamma": 109.36}, "sites": [["Cu", "2i", 0.2248, 0.093, 0.4584], ["C", "2i", 0.1562, 0.8051, 0.0871], ["C", "2i", 0.1582, 0.6425, 0.9478], ["C", "2i", 0.2518, 0.5418, -0.0075], ["C", "2i", 0.3325, 0.7742, 0.3102], ["C", "2i", 0.3382, 0.5292, 0.6096], ["C", "2i", 0.3454, 0.6122, 0.1785], ["C", "2i", 0.4522, 0.5205, 0.2385], ["C", "2i", 0.4708, 0.715, 0.7557], ["N", "2i", 0.239, 0.8694, 0.267], ["N", "2i", 0.3861, 0.3829, 0.6142], ["N", "2i", 0.3987, 0.3189, 0.1504], ["H", "2i", 0.0841, 0.887, 0.0568], ["H", "2i", 0.0873, 0.5963, 0.8058], ["H", "2i", 0.2101, 0.4904, 0.505], ["H", "2i", 0.2537, 0.4129, 0.885], ["H", "2i", 0.2902, 0.2118, 0.0257], ["H", "2i", 0.3957, 0.8259, 0.4553], ["H", "2i", 0.4802, 0.8637, 0.8011], ["I", "2i", 0.1288, 0.9371, 0.683]], "relaxed_in": "r²SCAN+rVV10", "starting_structure": "a measured one from the Crystallography Open Database"}, "values": {"mean_charges_e": {"Cu": 0.62, "C": 0.36, "N": -1.31, "H": 0.15, "I": -0.6}, "charges_of_unlike_sites_e": {"C1": 0.5, "C2": 0.0, "C3": -0.03, "C4": 0.53, "C5": 0.45, "C6": 0.02, "C7": 1.05, "C8": 0.39, "N1": -1.32, "N2": -1.28, "N3": -1.34, "H1": 0.07, "H2": 0.09, "H3": 0.1, "H4": 0.09, "H5": 0.48, "H6": 0.09, "H7": 0.12}, "mean_basin_volumes_Å3": {"Cu": 14.9, "C": 9.7, "N": 13.3, "H": 6.0, "I": 47.8}}, "ground_state": {"method": "r²SCAN+rVV10", "program": "our DFT code", "energy_above_hull_meV_per_atom": 193, "magnetic_order": "none"}, "notes_on_the_results": {"notes": ["The remaining notes are on the crystal's structure and ground state.", "Its volume ends 6% smaller than in the measured structure from which it began. The calculation leaves out thermal and zero-point expansion."]}, "run_times": {"this_property": ["Our DFT code, r²SCAN+rVV10 single point with Bader charges (40 atoms, 96 k-points): 41 s on 16 vCPUs (AMD EPYC)."]}}